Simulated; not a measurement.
{"film": "amorphous In–Zn oxide (In:Zn = 5:1)", "defect": "one added H", "method": "Plane-wave PAW DFT in VASP 6.6.1, with the potentials In_d, Ga_d_GW, Zn, O and H, at 450 eV, in a periodic amorphous cell of about 72 metal atoms, made self-consistent at the one k-point (¼, ¼, ¼). Each run begins with a rough one in PBEsol, which in a charged cell gives a BRMIX warning, as it starts from neutral atoms. Every run is a single point at a structure that r²SCAN relaxed in our DFT code, in a cell that a learned potential had quenched. A defect's structure is a minimum from a search about one site. It needn't be the lowest there, nor its charge the stable one. The cell has one defect for about 100 O, and a uniform background cancels any charge. Its O are matched to the perfect film's by the least movement, which also names any vacant site, and a distance from the defect is from the nearest of that site and its H. r²SCAN and LAK are meta-GGAs, and HSE06 is a screened hybrid. A quadrupole coupling, as NMR sees it, is C_Q = eQV_zz/h, where V_zz is the largest principal value in size of the electric field gradient at the nucleus, with the atoms at rest and no spin. η is that tensor's asymmetry, from 0 to 1, and near 1 the sign of C_Q means little. Q is 2.85783 for ²H, −25.58 for ¹⁷O, 772 for ¹¹⁵In, 107 for ⁷¹Ga and 122 for ⁶⁷Zn, in mb (Pyykkö, Mol. Phys. 116, 1328, 2018), the last good to 8%. The cores are frozen, so their polarisation is left out. The atoms described are any H, any hydroxyl's O, the nearest metal to any H on metal and, where electrons are trapped, the nearby metal or pair of metals whose spheres gain most s electrons in r²SCAN. Beside an H, those must also match the metals that hold the electrons in our DFT code. If that leaves no O or no metal, the most changed one is added, which is that within 4 Å whose 1s level the defect moves most, up or down. In, Ga and Zn count as bonded to O within 2.65, 2.35 and 2.5 Å, and to H within 2.45, 2.2 and 2.25, and H to O within 1.3.", "film's_making": "The film is modelled by 7 cubic, periodic and stoichiometric cells of 174 atoms, with no surface and no hydrogen of their own. A learned potential cooled each from a melt, at 30 K/ps from 1,900 to 700 K, at no pressure. Most compositions were cooled more slowly, but those like this one then tend to crystallise. 1 more of this film's cells was dropped for beginning to crystallise. r²SCAN relaxed the cells to zero pressure, though a cube keeps a shear stress of about 1 GPa, and aged them: it put a vacancy (neutral, and +2) or a proton at each O, or a hydride beside each metal atom, relaxed, undid that and relaxed again, and kept any form that was over 0.04 eV lower with no O–O or metal–metal bond. A wider search can still find lower ones. A sputtered or ALD film isn't made so, and its structure may differ.", "known_errors": "Against PySCF's r²SCAN with all electrons in 11 small molecules, the gradients at In, Ga and Zn were on average 10 to 12% too small with the usual potentials, and 2 to 4% with semicore ones, which free the next s and p shells. With either they were about 4% too small at O, and 3% too large at H. In four cells of amorphous InGaZnO₄, semicore potentials raised In's by 10%, Ga's by 9% and Zn's by 4%. No value here is corrected for that. In five defects' cells with the usual potentials, a cutoff of 600 eV or four k-points moved an element's in r²SCAN by under 1% on average. No larger cell was tried, and no second code has repeated a film.", "lab_check": "Against seven measured couplings of Zn, Ga and O in crystalline oxides and hydroxides, r²SCAN's median miss was 20%, which misses our bar of 15%, LAK's 20% and HSE06's 18%. r²SCAN's were 20 to 26% too small at three Ga, 43% at the one Zn, and up to 17% too large at three O. With semicore potentials, which we tried afterwards, its median miss was 18%. We found none at In or H, or in a film.", "series": "Quadrupole couplings: added H atoms in amorphous In–Zn oxide (In:Zn = 5:1)", "cell": {"name": "cell 5, site 156", "atoms_with_no_defect": "In60 Zn12 O102", "side_Å": 13.24, "film's_density_g/cm³": 6.63}, "charge": "−1", "hydrogen_is": "a hydroxyl", "atoms_within_4_Å_of_the_defect_or_described_below,_by_their_numbers_in_this_cell,_xyz_in_Å": "H 174: 0.00 0.00 0.00; O 77: 0.83 -0.15 -0.49; O 156: -2.05 0.41 1.21; In 54: 2.39 -0.20 1.11; O 116: 0.95 0.90 2.35; In 30: 1.94 1.49 -1.70; O 167: 1.20 -1.76 2.13; In 53: 1.60 -2.07 -1.51; O 126: -0.22 -1.80 -2.68; In 33: 0.67 2.82 1.60; O 120: 2.81 1.74 0.34; In 18: -0.77 0.08 -3.24; In 25: -2.92 1.65 -0.18; Zn 63: 0.08 -0.61 3.31; O 168: -2.54 0.60 -2.22; O 72: 0.31 1.73 -2.94; In 0: -2.59 -1.67 1.73; O 89: 0.46 -3.51 -0.56; In 45: -1.47 -2.97 -1.49; O 94: -2.92 -2.15 -0.33; O 142: 2.62 -0.52 -2.53; O 146: 3.41 -1.73 -0.10; In 59: -0.09 4.15 -0.77", "about_this_form": ["This form is a minimum in r²SCAN, but not in HSE06. Relaxing it in HSE06 in our DFT code led to another structure, with a move of 0.6 Å and a formation energy about 0.1 eV lower. All values here, HSE06's included, are at r²SCAN's structure.", "In r²SCAN this form's highest filled level lies over the conduction edge or within 0.3 eV of it, so in a larger cell the band may take its electrons.", "Its H is bonded as at charge +1, and metals nearby trap the two further electrons. Except in Ga-rich films with no In, such forms nearly always lie over their site's form at +1 in HSE06, even with the Fermi level at the conduction edge.", "The film doesn't go back once this defect is undone, so its changes include a lasting rearrangement."], "nuclei": [{"nucleus": "²H of atom 174", "is": "a hydroxyl's H", "neighbours_(and_how_many_O_each_metal_has)": "nearest O at 0.973 and 2.41 Å; its O has In at 2.24 Å (6 O), In at 2.30 Å (6 O), In at 2.32 Å (5 O)", "C_Q_MHz": {"r²SCAN": 0.279, "LAK": 0.279, "HSE06": 0.28}, "η": {"r²SCAN": 0.01, "LAK": 0.01, "HSE06": 0.01}}, {"nucleus": "¹⁷O of atom 77", "is": "a hydroxyl's O", "neighbours_(and_how_many_O_each_metal_has)": "In at 2.24 Å (6 O), In at 2.30 Å (6 O), In at 2.32 Å (5 O); H at 0.973 Å", "from_the_defect_Å": 0.97, "in_the_perfect_film": "In at 2.14 Å (5 O), In at 2.14 Å (6 O), In at 2.15 Å (6 O), In at 2.39 Å (5 O)", "moved_from_there_Å": 2.56, "in_the_perfect_film_in_r²SCAN": {"C_Q_MHz": 1.26, "η": 0.43}, "C_Q_MHz": {"r²SCAN": -6.81, "LAK": -7.04, "HSE06": -6.81}, "η": {"r²SCAN": 0.24, "LAK": 0.23, "HSE06": 0.23}}, {"nucleus": "¹¹⁵In of atom 33", "is": "a metal with a share of the trapped electrons", "neighbours": "O at 2.07, 2.15, 2.23 and 2.28 Å; nearest metal In at 2.83 Å", "from_the_defect_Å": 3.31, "in_the_perfect_film": "O at 2.06, 2.10, 2.14, 2.19, 2.29 and 2.45 Å; nearest metal In at 3.12 Å", "moved_from_there_Å": 0.2, "s_electrons_gained_in_r²SCAN": 0.09, "in_the_perfect_film_in_r²SCAN": {"C_Q_MHz": 315, "η": 0.69}, "C_Q_MHz": {"r²SCAN": -307, "LAK": -304, "HSE06": -323}, "η": {"r²SCAN": 0.84, "LAK": 0.91, "HSE06": 0.87}}, {"nucleus": "¹¹⁵In of atom 59", "is": "a metal with a share of the trapped electrons", "neighbours": "O at 2.06, 2.06, 2.15 and 2.41 Å; nearest metal In at 2.83 Å", "from_the_defect_Å": 4.22, "in_the_perfect_film": "O at 2.00, 2.12, 2.14, 2.16 and 2.29 Å; nearest metal In at 3.12 Å", "moved_from_there_Å": 0.3, "s_electrons_gained_in_r²SCAN": 0.07, "in_the_perfect_film_in_r²SCAN": {"C_Q_MHz": -312, "η": 0.67}, "C_Q_MHz": {"r²SCAN": 201, "LAK": 208, "HSE06": 215}, "η": {"r²SCAN": 0.47, "LAK": 0.57, "HSE06": 0.51}}], "other_atoms_within_4_Å": {"columns": "the atom (and its neighbours), its distance from the defect in Å, C_Q in MHz in the perfect film in r²SCAN, the same here in r²SCAN, LAK and HSE06, and η here in r²SCAN", "rows": ["O 156 (In3) 2.41 5.45 3.73 3.42 4.00 0.55", "In 54 (6 O) 2.65 207 83 82 89 0.52", "O 116 (In3Zn) 2.69 -1.18 -2.09 -1.83 -2.00 0.74", "In 30 (5 O, was 6 O) 2.98 -212 -311 -308 -328 0.73", "O 167 (In3Zn) 3.01 1.58 1.37 1.28 1.45 0.79", "In 53 (6 O, was 5 O) 3.02 174 -245 -244 -258 0.47", "O 126 (In4, was In3) 3.23 5.22 -3.22 -3.04 -3.37 0.78", "O 120 (In3, was In4) 3.32 2.81 -2.21 -2.18 -2.39 0.88", "In 18 (4 O, was 5 O) 3.33 255 -266 -264 -282 0.74", "In 25 (5 O) 3.36 -318 228 228 241 0.98", "Zn 63 (4 O) 3.37 -23.2 -21.7 -22.0 -22.8 0.56", "O 168 (In4) 3.42 2.96 1.70 1.55 1.85 0.99", "O 72 (In3) 3.42 5.33 5.92 5.47 6.25 0.29", "In 0 (6 O) 3.53 -176 -176 -174 -183 0.60", "O 89 (In4) 3.58 -1.78 2.01 1.85 2.15 0.61", "In 45 (5 O) 3.63 246 222 220 233 0.35", "O 94 (In4) 3.64 1.61 1.15 0.99 1.30 0.36", "O 142 (In3Zn) 3.68 1.74 -2.95 -2.83 -3.10 0.16", "O 146 (In3Zn, was In3) 3.83 3.65 -2.28 -2.16 -2.45 0.20"]}, "run_times": ["r²SCAN ground state, with core levels and field gradients, in VASP, 2 runs (174 to 175 atoms): 475 to 511 s each on 16 vCPUs (AMD EPYC).", "LAK ground state, with core levels and field gradients, in VASP (175 atoms): 695 s on 16 vCPUs (AMD EPYC).", "HSE06 ground state, with core levels and field gradients, in VASP (175 atoms): 2,813 s on 16 vCPUs (AMD EPYC)."]}